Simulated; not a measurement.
{"formula": "C9H13NO5", "space_group": "P-1", "property": "Bader charges", "method": {"name": "r²SCAN+rVV10, with Bader's analysis of the density", "program": "our DFT code", "known_error": "In our tests on over 100 crystals, our DFT code's and VASP's mean charges of an element differed by 0.01 e in the median, and by about 0.3 e at most, in perchlorates, where our DFT code's match a calculation with all the electrons."}, "notes": ["Sites are numbered by element in the order of the structure's list, and are given only where an element's atoms differ by 0.05 e or more.", "A Bader charge is not an oxidation state: in a salt it's usually smaller, and in an alloy it also counts how the atoms share the space.", "Our own script averages the atoms' charges, and gives any maximum of the density on a bond between two like atoms of a non-metal or metalloid to those atoms.", "The remaining notes are on the crystal's structure and ground state.", "In a crystal of molecules, the gap in r²SCAN+rVV10 was typically 35 to 45% narrower than by G₀W₀ in our tests."], "structure": {"cell": {"a": 6.296, "b": 7.586, "c": 11.56, "alpha": 97.83, "beta": 100.74, "gamma": 113.51}, "sites": [["C", "2i", -0.0034, 0.3703, 0.2815], ["C", "2i", 0.0198, 0.3228, 0.6459], ["C", "2i", 0.0878, 0.6369, 0.1686], ["C", "2i", 0.1287, 0.4736, 0.2028], ["C", "2i", 0.2035, 0.2693, 0.6038], ["C", "2i", 0.2321, 0.8017, 0.4352], ["C", "2i", 0.2596, 0.4117, 0.1358], ["C", "2i", 0.3183, 0.1051, 0.9603], ["C", "2i", 0.3611, 0.1783, 0.2427], ["H", "2i", 0.1643, 0.1175, 0.6093], ["H", "2i", 0.1744, 0.1392, 0.9174], ["H", "2i", 0.1949, 0.2814, 0.5102], ["H", "2i", 0.2359, 0.7836, 0.5274], ["H", "2i", 0.196, 0.0438, 0.2253], ["H", "2i", 0.2474, 0.9643, 0.9864], ["H", "2i", 0.2805, 0.9564, 0.4346], ["H", "2i", 0.3032, 0.4851, 0.0632], ["H", "2i", 0.3623, 0.7603, 0.4036], ["H", "2i", 0.3822, 0.3674, 0.6621], ["H", "2i", 0.3901, 0.274, 0.3291], ["H", "2i", 0.4325, 0.1045, 0.9005], ["H", "2i", 0.486, 0.8554, 0.7556], ["O", "2i", 0.0331, 0.2929, 0.7661], ["O", "2i", 0.0551, 0.8003, 0.7118], ["O", "2i", 0.0929, 0.5291, 0.6502], ["O", "2i", 0.1435, 0.7115, 0.0857], ["O", "2i", 0.4773, 0.2636, 0.0649], ["N", "2i", 0.3501, 0.2848, 0.1482]], "relaxed_in": "r²SCAN+rVV10", "starting_structure": "a measured one from the Crystallography Open Database"}, "values": {"mean_charges_e": {"C": 0.59, "H": 0.07, "O": -1.09, "N": -0.78}, "charges_of_unlike_sites_e": {"C1": 1.56, "C2": 0.95, "C3": 1.57, "C4": 0.01, "C5": -0.02, "C6": -0.03, "C7": 0.59, "C8": 0.38, "C9": 0.32, "H1": 0.06, "H2": 0.06, "H3": 0.04, "H4": 0.08, "H5": 0.11, "H6": 0.08, "H7": 0.03, "H8": 0.17, "H9": 0.02, "H10": 0.03, "H11": 0.05, "H12": 0.08, "H13": 0.09, "O1": -1.15, "O2": -1.24, "O3": -1.14, "O4": -1.24, "O5": -0.7}, "mean_basin_volumes_Å3": {"C": 8.0, "H": 6.2, "O": 14.8, "N": 10.1}}, "ground_state": {"method": "r²SCAN+rVV10", "program": "our DFT code", "energy_above_hull_meV_per_atom": 268, "magnetic_order": "none"}, "notes_on_the_results": {"notes": ["The basins leave out 2% of the cell, where the density is under 0.001 electrons per bohr³.", "The remaining notes are on the crystal's structure and ground state.", "Its volume ends 7% smaller than in the measured structure from which it began. The calculation leaves out thermal and zero-point expansion."]}, "run_times": {"this_property": ["Our DFT code, r²SCAN+rVV10 single point with Bader charges (56 atoms, 90 k-points): 39 s on 16 vCPUs (AMD EPYC)."]}}